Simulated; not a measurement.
{"formula": "LaOF", "space_group": "R-3m", "property": "large polarons", "method": {"name": "r²SCAN, by Fröhlich's model and Feynman's solution of it, from the band masses, the Born charges and the vibrations at Γ", "program": "dft", "known_error": "In our tests on six simple semiconductors and halides, the electrons' coupling lay within 20% of the value that follows from measurements in five (listed by Devreese, arXiv:cond-mat/0004497) and was half of it in CuCl (whose measured phonon we took from memory), and holes, edges of d or f bands and compounds of Pb, Bi or Po weren't tested."}, "notes": ["Masses are in electron masses, at the polar phonons' energy from each band edge, and α is the Fröhlich coupling. The model leaves out short-range forces, which can trap a carrier whatever its α.", "Here k is in the reciprocal vectors of the cell that is given.", "The remaining notes are on the crystal's structure and ground state.", "The gap in r²SCAN is typically 20 to 30% too narrow, by our tests."], "caution": "Some of these results are doubtful; see the notes after them.", "structure": {"cell": {"a": 4.049, "c": 20.224}, "sites": [["La", "6c", 0, 0, 0.2419], ["O", "6c", 0, 0, 0.1228], ["F", "6c", 0, 0, 0.3706]], "relaxed_in": "r²SCAN", "starting_structure": "a calculated one from the Materials Project"}, "values": {"electron_frohlich_coupling": 5.33, "electron_polaron_binding_meV": 340, "electron_polaron_mass_m_e": null, "hole_frohlich_coupling": 6.15, "hole_polaron_binding_meV": null, "hole_polaron_mass_m_e": null, "mean_longitudinal_polar_phonon_meV": 59}, "ground_state": {"method": "r²SCAN", "program": "dft", "energy_above_hull_meV_per_atom": 0, "magnetic_order": "none"}, "notes_on_the_results": {"notes": ["ε∞ is 3.41 and ε₀ is 14.0, and 1/ε∞ − 1/ε₀, as a mean over directions, is 0.222. The longitudinal polar modes that screen most lie between 46 and 66 meV.", "Electrons, at a point near k = (0.33, 0.33, 0): the conductivity mass is 1.8, and α uses ⟨√m⟩² = 2.4. Summed over the polar modes, α is 5.33, and with a mean phonon of 59 meV the length √(ħ/2mω) is 5.2 Å. The polaron is bound by 340 meV, and its mass is 36. With the band's anisotropy, the coupling is taken to add to the polaron's mass as α = 7.38 would in a round band. By direction and band, the masses run from about 1.2 to 31 or more, so one mass stands for them only roughly. The polaron's mass counts as no value, since at so strong a coupling it rises steeply with any error in α, and the carrier may trap itself.", "Holes, at a point near k = (0.33, 0.33, 0): the conductivity mass is 2.2, and α uses ⟨√m⟩² = 3.2. Summed over the polar modes, α is 6.15, and with a mean phonon of 59 meV the length √(ħ/2mω) is 4.5 Å. The polaron is bound by 406 meV, and its mass is 96. With the band's anisotropy, the coupling is taken to add to the polaron's mass as α = 8.45 would in a round band. By direction and band, the masses run from about 1.4 to 82 or more, so one mass stands for them only roughly. The polaron's binding and mass count as no value, since so strongly coupled a carrier may well trap itself and hop, which a large polaron's model doesn't describe."]}, "run_times": {"this_property": ["r²SCAN DFPT Γ-point phonons, permittivity and Born charges with their ground state (6 atoms, 108 k-points, further k-points of its own for the field's response): 23 s on 4 vCPUs (AMD EPYC).", "r²SCAN single point with band energies, 2 runs (6 atoms, 108 k-points): 9 s (bands at 197 k-points) and 10 s (bands at 196 k-points) on 4 vCPUs (AMD EPYC).", "Together these used 2.8 vCPU-minutes."]}}